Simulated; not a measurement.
{"formula": "CsTiPS5", "space_group": "P-1", "property": "refractive index and optical absorption", "method": {"name": "r²SCAN+rVV10 by independent particles, moved to HSE06's gap, without excitons, local fields, phonons or spin–orbit coupling", "program": "dft", "known_error": "In our tests on 54 crystals with direct gaps over 1.2 eV, it missed the refractive index measured below the gap by 3% on average, while Abbe numbers were about a quarter too high, and absorption near the edge was often only half the measured."}, "notes": ["The onsets share the error of HSE06's gap. In our tests on 150 semiconductors to which it gave 1 to 4 eV, HSE06 missed the measured gap by 0.3 eV on average, and was up to about 1 eV too narrow in ionic ones.", "Coordinates of k are in the reciprocal axes of the conventional cell.", "The remaining notes are on the crystal's structure and ground state.", "The gap in r²SCAN+rVV10 is typically 20 to 30% too narrow, by our tests."], "structure": {"cell": {"a": 6.758, "b": 7.177, "c": 9.089, "alpha": 104.28, "beta": 99.49, "gamma": 92.64}, "sites": [["Cs", "2i", 0.2368, 0.1782, 0.4969], ["Ti", "2i", 0.0003, 0.778, 0.999], ["P", "2i", 0.212, 0.5944, 0.268], ["S", "2i", 0.0917, 0.452, 0.8332], ["S", "2i", 0.1519, 0.9678, 0.8706], ["S", "2i", 0.2611, 0.673, 0.4963], ["S", "2i", 0.321, 0.3382, 0.1718], ["S", "2i", 0.3229, 0.7992, 0.1716]], "relaxed_in": "r²SCAN+rVV10", "starting_structure": "a calculated one from the Open Quantum Materials Database"}, "values": {"refractive_index_at_long_wavelengths": 2.34, "electronic_permittivity": 5.48, "refractive_index_at_589_nm": 2.64, "refractive_index_at_589_nm_by_polarisation": {"at 29° from a": 2.38, "at 40° from c": 2.59, "at 3° from b": 2.91}, "birefringence_at_long_wavelengths": 0.276, "birefringence_at_589_nm": 0.528, "abbe_number": null, "onset_of_direct_absorption_at_1_per_μm_eV": 2.34, "onset_above_band_gap_eV": 0.23, "onset_of_direct_absorption_at_10_per_μm_eV": 2.62, "direct_absorption_at_589_nm_per_μm": 0, "efficiency_of_an_ideal_solar_cell_0.5_μm_thick_by_direct_absorption_percent": 14.1}, "ground_state": {"method": "r²SCAN+rVV10", "program": "dft", "energy_above_hull_meV_per_atom": 0, "magnetic_order": "none"}, "notes_on_the_results": {"notes": ["Every transition is moved up by 0.75 eV, which makes the least direct gap 2.26 eV, as in HSE06. The band gap in HSE06 is 2.11 eV, and without phonons nothing is absorbed between the two.", "The transition across r²SCAN+rVV10's least direct gap, at the zone-boundary point k = (0, 0, 0.5), is forbidden or nearly so: its Kane energy 2|p|²/m is under 0.01 eV. The first transition at that point whose mean Kane energy is 1 eV or more lies 0.56 eV higher.", "The polarisations' onsets lie close together: their spread, from where one reaches 1 per μm to where all do, is 0.08 eV.", "Up to 9 eV, the mean ε₂, smoothed by 0.1 eV, has 6 peaks, of which the lowest in energy and the most prominent are 4.9 at 2.8 eV, 3.8 at 3.3 eV, 4.6 at 4.7 eV and 4.8 at 5.3 eV.", "The mean index rises by 0.4499 from 656 to 486 nm, for an Abbe number of 3.6, which doesn't count, since the crystal absorbs at or near those wavelengths.", "Sunlight (AM1.5G) offers 12.2 mA/cm² above the band gap of 2.11 eV, of which a film 500 nm thick on a mirror, with no reflection at its front, absorbs 8.5 by direct transitions. With only the radiative loss of a perfect absorber with that gap, a film's efficiency would be 14.1%."]}, "run_times": {"this_property": ["HSE06 single point with band energies (16 atoms, 48 k-points, bands at 5 k-points): 30 s on 32 vCPUs (Intel Xeon).", "r²SCAN+rVV10 single point with independent-particle optics (16 atoms, 48 k-points, 142 bands, k·p interpolation between the k-points): 23 s on 16 vCPUs (AMD EPYC).", "r²SCAN+rVV10 single point with independent-particle optics (16 atoms, 48 k-points, 1 k-point for the optics, 39 empty bands): 12 s on 16 vCPUs (AMD EPYC).", "Together these used 25 vCPU-minutes."]}}